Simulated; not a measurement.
{"formula": "BaLa2TiN4", "space_group": "Cmcm", "property": "large polarons", "method": {"name": "r²SCAN, by Fröhlich's model and Feynman's solution of it, from the band masses, the Born charges and the vibrations at Γ", "program": "dft", "known_error": "In our tests on six simple semiconductors and halides, the electrons' coupling lay within 20% of the value that follows from measurements in five (listed by Devreese, arXiv:cond-mat/0004497) and was half of it in CuCl (whose measured phonon we took from memory), and holes, edges of d or f bands and compounds of Pb, Bi or Po weren't tested."}, "notes": ["Masses are in electron masses, at the polar phonons' energy from each band edge, and α is the Fröhlich coupling. The model leaves out short-range forces, which can trap a carrier whatever its α.", "Here k is in the reciprocal vectors of the cell that is given.", "The remaining notes are on the crystal's structure and ground state.", "The gap in r²SCAN is typically 20 to 30% too narrow, by our tests."], "caution": "Some of these results are doubtful; see the notes after them.", "values": {"electron_frohlich_coupling": null, "electron_polaron_binding_meV": null, "electron_polaron_mass_m_e": null, "hole_frohlich_coupling": null, "hole_polaron_binding_meV": null, "hole_polaron_mass_m_e": null, "mean_longitudinal_polar_phonon_meV": null}, "structure": {"cell": {"a": 3.668, "b": 12.77, "c": 12.498}, "sites": [["Ba", "4c", 0, 0.1021, 0.25], ["La", "8f", 0, 0.3705, 0.0391], ["Ti", "4c", 0, 0.8266, 0.25], ["N", "4a", 0, 0, 0], ["N", "4c", 0, 0.3981, 0.25], ["N", "8f", 0, 0.2582, 0.6278]], "relaxed_in": "r²SCAN", "starting_structure": "a calculated one from the Alexandria database"}, "ground_state": {"method": "r²SCAN", "program": "dft", "energy_above_hull_meV_per_atom": 35, "magnetic_order": "none"}, "notes_on_the_results": {"notes": ["A vibration at Γ is imaginary, at 57i cm⁻¹, so the crystal would distort. That vibration's kinetic energy is 53% N, 35% Ba and 11% La.", "ε∞ is 7.25. What follows is for the undistorted crystal, and leaves out any vibration that stays imaginary with the long wave's own field. By the others, 1/ε∞ − 1/ε₀, as a mean over directions, is 0.111. The longitudinal polar modes that screen most lie between 26 and 90 meV. One mean stands for them only roughly. Of all this, only ε∞ counts as a value.", "Electrons, at the zone-boundary point k = (0, 1, 0): the conductivity mass is 0.55, and α uses ⟨√m⟩² = 0.56. Summed over the polar modes, α is 1.35, and with a mean phonon of 54 meV the length √(ħ/2mω) is 11.3 Å. The polaron is bound by 74.0 meV, and its mass is 0.70. Another valley at the zone-boundary point k = (0.5, 0.5, 0), 0.07 eV further from the gap, is left out. None of these numbers for the electrons counts as a value, since the crystal would distort.", "Holes, at the zone-boundary point k = (0.5, 0.5, 0): the conductivity mass is 1.4, and α uses ⟨√m⟩² = 3.1. Summed over the polar modes, α is 3.22, and with a mean phonon of 53 meV the length √(ħ/2mω) is 4.8 Å. That is only a few atomic spacings, so the model's values are rough, and the carrier may well trap itself and hop. The polaron is bound by 179 meV, and its mass is 2.7. By direction and band, the masses run from about 1.0 to 15 or more, so one mass stands for them only roughly. None of these numbers for the holes counts as a value, since the crystal would distort.", "With so narrow a calculated gap, ε∞ and a light band's mass can be far off, and the polarons' values with them."]}, "run_times": {"this_property": ["r²SCAN DFPT Γ-point phonons, permittivity and Born charges with their ground state (16 atoms, 80 k-points, further k-points of its own for the field's response): 71 s on 16 vCPUs (AMD EPYC).", "r²SCAN single point with band energies, 2 runs (16 atoms, 40 k-points): 12 s (bands at 56 k-points) and 20 s (bands at 91 k-points) on 16 vCPUs (AMD EPYC).", "r²SCAN single point with band energies, 2 runs (16 atoms, 40 k-points, bands at 5 k-points): 11 to 12 s each on 4 vCPUs (AMD EPYC).", "Together these used 29 vCPU-minutes."]}}